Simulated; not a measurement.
{"material": "amorphous Sc₀.₈Ba₀.₂O₁.₄ on 4H-SiC", "family": "amorphous insulators on GaN and silicon carbide", "design": {"channel": "4H-SiC", "host": "Sc", "guest": "Ba", "share": 0.2, "nitrogen": 0}, "what": "one periodic stack of amorphous Sc₀.₈Ba₀.₂O₁.₄ and 4H-SiC(0001), with two interfaces", "formula": "Ba8Sc32C120H24O68Si120", "method": "Quenched from the melt with the learned potential PET-MAD, and partly relaxed in r²SCAN with the channel's inner planes held. The barriers use this stack's line-up, HSE06 edges for the channel, and dielectric-dependent PBE0 edges for the vibrating glass. The channel is two mirrored halves, whose backs are capped with hydrogen and face each other across a gap.", "check_against_measurements": {"summary": "Barriers for holes were compared with 18 photoemission values from three groups, mostly of simple oxides on GaN. A change of insulator within one group's values was 0.63 eV off, against 1.03 eV for predicting no change, but among the metal oxides alone it was hardly better than predicting no change. Barriers for electrons failed the same check (1.6 eV off, no better than no change), and oxynitrides, the interface's own dipole and the other properties are unchecked.", "properties": {"barrier for holes": {"bar": "missed, with an error in a change of 0.63 eV, where 0.5 was allowed and predicting no change gives 1.03", "least_change_taken_as_resolved": "0.65 eV"}}, "failed": {"barrier for electrons": "an error in a change of 1.63 eV, against a bar of 0.50 and 1.60 for predicting no change"}}, "known_limit": "Against 12 measured cases on GaN and SiC, ten of this method's conduction edges were within about 0.8 eV, as often high as low. MgO's was about 3 eV too low, and that of an oxide of Al and Ti 1.5 eV too high. So a change in the barrier for electrons between insulators was no better than predicting none.", "caveats": ["By our own rule, a cell is partly crystallised if its cations' strongest Bragg peak is over half a perfect crystal's. Glassy ones have 0.15 to 0.4 of it, and some lie between.", "The hybrid's gaps of these glasses can miss those of real films by about 2 eV either way. Silica's is 9.9 eV against a measured 8.9 (Afanas'ev and Stesmans, 2000), and MgO's barriers on GaN are 2.3 eV for holes and 0.1 for electrons, against a measured 1.2 and 2.8 (Supardan and colleagues, 2019)."], "quench_ps": 13.8, "partly_crystallised": false, "strongest_bragg_peak_of_the_cations": 0.294, "barriers_ev": {"electrons": 0.156, "holes": 2.308}, "r2scan_gap_at_one_k_point_ev": 1.677, "largest_force_left_ev_angstrom": 0.087, "structure_from_learned_potential": {"lattice_angstrom": [[9.228, 5.328, 0.0], [-9.228, 5.328, 0.0], [0.0, 0.0, 53.976]], "sites_fractional": [["Si", 0.9989, 0.499, 0.5079], ["Si", 0.1649, 0.8367, 0.5077], ["Si", 0.9976, 0.9994, 0.5079], ["Si", 0.1678, 0.3363, 0.5068], ["Si", 0.3353, 0.6698, 0.5087], ["Si", 0.3318, 0.1701, 0.5077], ["Si", 0.5011, 0.5043, 0.508], ["Si", 0.6697, 0.8366, 0.5063], ["Si", 0.4967, 0.002, 0.5083], ["Si", 0.6651, 0.3297, 0.5085], ["Si", 0.8315, 0.6643, 0.5072], ["Si", 0.8346, 0.1668, 0.5081], ["C", 0.1664, 0.6679, 0.497], ["C", 0.3316, 0.0024, 0.4962], ["C", 0.1652, 0.1676, 0.496], ["C", 0.3345, 0.5037, 0.496], ["C", 0.4992, 0.8358, 0.4964], ["C", 0.501, 0.3356, 0.4968], ["C", 0.6672, 0.6672, 0.4956], ["C", 0.8349, 0.0034, 0.4955], ["C", 0.6664, 0.1654, 0.4965], ["C", 0.8319, 0.4973, 0.4963], ["C", 0.9979, 0.8324, 0.4959], ["C", 0.9994, 0.3341, 0.4961], ["Si", 0.1667, 0.6668, 0.4615], ["Si", 0.333, 0.0004, 0.4612], ["Si", 0.1663, 0.1666, 0.4611], ["Si", 0.3338, 0.501, 0.4611], ["Si", 0.4995, 0.8338, 0.4613], ["Si", 0.5003, 0.3338, 0.4614], ["Si", 0.6667, 0.6664, 0.4609], ["Si", 0.8338, 0.001, 0.4609], ["Si", 0.6666, 0.1662, 0.4614], ["Si", 0.8329, 0.4992, 0.4612], ["Si", 0.9996, 0.8332, 0.4611], ["Si", 0.9996, 0.3333, 0.4611], ["C", 0.1667, 0.5, 0.4495], ["C", 0.3333, 0.8333, 0.4495], ["C", 0.1667, 1.0, 0.4495], ["C", 0.3333, 0.3333, 0.4495], ["C", 0.5, 0.6667, 0.4495], ["C", 0.5, 0.1667, 0.4495], ["C", 0.6667, 0.5, 0.4495], ["C", 0.8333, 0.8333, 0.4495], ["C", 0.6667, 1.0, 0.4495], ["C", 0.8333, 0.3333, 0.4495], ["C", 0.0, 0.6667, 0.4495], ["C", 0.0, 0.1667, 0.4495], ["Si", 0.1667, 0.5, 0.4144], ["Si", 0.3333, 0.8333, 0.4144], ["Si", 0.1667, 1.0, 0.4144], ["Si", 0.3333, 0.3333, 0.4144], ["Si", 0.5, 0.6667, 0.4144], ["Si", 0.5, 0.1667, 0.4144], ["Si", 0.6667, 0.5, 0.4144], ["Si", 0.8333, 0.8333, 0.4144], ["Si", 0.6667, 1.0, 0.4144], ["Si", 0.8333, 0.3333, 0.4144], ["Si", 0.0, 0.6667, 0.4144], ["Si", 0.0, 0.1667, 0.4144], ["C", 0.1667, 0.6667, 0.4027], ["C", 0.3333, 0.0, 0.4027], ["C", 0.1667, 0.1667, 0.4027], ["C", 0.3333, 0.5, 0.4027], ["C", 0.5, 0.8333, 0.4027], ["C", 0.5, 0.3333, 0.4027], ["C", 0.6667, 0.6667, 0.4027], ["C", 0.8333, 0.0, 0.4027], ["C", 0.6667, 0.1667, 0.4027], ["C", 0.8333, 0.5, 0.4027], ["C", 0.0, 0.8333, 0.4027], ["C", 0.0, 0.3333, 0.4027], ["Si", 0.1667, 0.6667, 0.3678], ["Si", 0.3333, 0.0, 0.3678], ["Si", 0.1667, 0.1667, 0.3678], ["Si", 0.3333, 0.5, 0.3678], ["Si", 0.5, 0.8333, 0.3678], ["Si", 0.5, 0.3333, 0.3678], ["Si", 0.6667, 0.6667, 0.3678], ["Si", 0.8333, 0.0, 0.3678], ["Si", 0.6667, 0.1667, 0.3678], ["Si", 0.8333, 0.5, 0.3678], ["Si", 0.0, 0.8333, 0.3678], ["Si", 0.0, 0.3333, 0.3678], ["C", 1.0, 0.5, 0.3562], ["C", 0.1667, 0.8333, 0.3562], ["C", 0.0, 0.0, 0.3562], ["C", 0.1667, 0.3333, 0.3562], ["C", 0.3333, 0.6667, 0.3562], ["C", 0.3333, 0.1667, 0.3562], ["C", 0.5, 0.5, 0.3562], ["C", 0.6667, 0.8333, 0.3562], ["C", 0.5, 1.0, 0.3562], ["C", 0.6667, 0.3333, 0.3562], ["C", 0.8333, 0.6667, 0.3562], ["C", 0.8333, 0.1667, 0.3562], ["Si", 1.0, 0.5, 0.3211], ["Si", 0.1667, 0.8333, 0.3211], ["Si", 0.0, 0.0, 0.3211], ["Si", 0.1667, 0.3333, 0.3211], ["Si", 0.3333, 0.6667, 0.3211], ["Si", 0.3333, 0.1667, 0.3211], ["Si", 0.5, 0.5, 0.3211], ["Si", 0.6667, 0.8333, 0.3211], ["Si", 0.5, 1.0, 0.3211], ["Si", 0.6667, 0.3333, 0.3211], ["Si", 0.8333, 0.6667, 0.3211], ["Si", 0.8333, 0.1667, 0.3211], ["C", 0.1667, 0.6667, 0.3094], ["C", 0.3333, 0.0, 0.3094], ["C", 0.1667, 0.1667, 0.3094], ["C", 0.3333, 0.5, 0.3094], ["C", 0.5, 0.8333, 0.3094], ["C", 0.5, 0.3333, 0.3094], ["C", 0.6667, 0.6667, 0.3094], ["C", 0.8333, 0.0, 0.3094], ["C", 0.6667, 0.1667, 0.3094], ["C", 0.8333, 0.5, 0.3094], ["C", 0.0, 0.8333, 0.3094], ["C", 0.0, 0.3333, 0.3094], ["H", 0.1667, 0.6667, 0.2896], ["H", 0.3333, 0.0, 0.2896], ["H", 0.1667, 0.1667, 0.2896], ["H", 0.3333, 0.5, 0.2896], ["H", 0.5, 0.8333, 0.2896], ["H", 0.5, 0.3333, 0.2896], ["H", 0.6667, 0.6667, 0.2896], ["H", 0.8333, 0.0, 0.2896], ["H", 0.6667, 0.1667, 0.2896], ["H", 0.8333, 0.5, 0.2896], ["H", 0.0, 0.8333, 0.2896], ["H", 0.0, 0.3333, 0.2896], ["Si", 0.0016, 0.5024, 0.0002], ["Si", 0.1654, 0.8343, 0.0007], ["Si", 0.9976, 0.9983, 0.999], ["Si", 0.1671, 0.3334, 0.9995], ["Si", 0.3332, 0.6709, 0.9998], ["Si", 0.3325, 0.1664, 0.0003], ["Si", 0.497, 0.5009, 0.9995], ["Si", 0.6621, 0.8294, 0.9995], ["Si", 0.5062, 0.0023, 1.0], ["Si", 0.669, 0.3352, 0.0006], ["Si", 0.8362, 0.6691, 0.9992], ["Si", 0.8354, 0.1665, 0.9992], ["C", 0.1662, 0.6682, 0.0118], ["C", 0.3361, 0.001, 0.0114], ["C", 0.1654, 0.1654, 0.0111], ["C", 0.3327, 0.5017, 0.0115], ["C", 0.5006, 0.8349, 0.012], ["C", 0.5001, 0.3345, 0.0111], ["C", 0.6664, 0.665, 0.0109], ["C", 0.8314, 0.9986, 0.011], ["C", 0.6704, 0.1694, 0.0115], ["C", 0.8342, 0.5018, 0.0115], ["C", 0.9994, 0.8346, 0.0119], ["C", 0.0001, 0.3337, 0.0113], ["Si", 0.1666, 0.6668, 0.0467], ["Si", 0.3339, 0.0001, 0.0465], ["Si", 0.1661, 0.1661, 0.0463], ["Si", 0.3333, 0.5004, 0.0464], ["Si", 0.5002, 0.8336, 0.0467], ["Si", 0.5, 0.3338, 0.0465], ["Si", 0.6666, 0.6664, 0.0463], ["Si", 0.833, 0.9997, 0.0462], ["Si", 0.6676, 0.1671, 0.0466], ["Si", 0.8335, 0.5005, 0.0466], ["Si", 0.9996, 0.8336, 0.0466], ["Si", 0.9999, 0.3332, 0.0464], ["C", 0.1667, 0.5, 0.0582], ["C", 0.3333, 0.8333, 0.0582], ["C", 0.1667, 1.0, 0.0582], ["C", 0.3333, 0.3333, 0.0582], ["C", 0.5, 0.6667, 0.0582], ["C", 0.5, 0.1667, 0.0582], ["C", 0.6667, 0.5, 0.0582], ["C", 0.8333, 0.8333, 0.0582], ["C", 0.6667, 1.0, 0.0582], ["C", 0.8333, 0.3333, 0.0582], ["C", 0.0, 0.6667, 0.0582], ["C", 0.0, 0.1667, 0.0582], ["Si", 0.1667, 0.5, 0.0933], ["Si", 0.3333, 0.8333, 0.0933], ["Si", 0.1667, 1.0, 0.0933], ["Si", 0.3333, 0.3333, 0.0933], ["Si", 0.5, 0.6667, 0.0933], ["Si", 0.5, 0.1667, 0.0933], ["Si", 0.6667, 0.5, 0.0933], ["Si", 0.8333, 0.8333, 0.0933], ["Si", 0.6667, 1.0, 0.0933], ["Si", 0.8333, 0.3333, 0.0933], ["Si", 0.0, 0.6667, 0.0933], ["Si", 0.0, 0.1667, 0.0933], ["C", 0.1667, 0.6667, 0.105], ["C", 0.3333, 0.0, 0.105], ["C", 0.1667, 0.1667, 0.105], ["C", 0.3333, 0.5, 0.105], ["C", 0.5, 0.8333, 0.105], ["C", 0.5, 0.3333, 0.105], ["C", 0.6667, 0.6667, 0.105], ["C", 0.8333, 0.0, 0.105], ["C", 0.6667, 0.1667, 0.105], ["C", 0.8333, 0.5, 0.105], ["C", 0.0, 0.8333, 0.105], ["C", 0.0, 0.3333, 0.105], ["Si", 0.1667, 0.6667, 0.14], ["Si", 0.3333, 0.0, 0.14], ["Si", 0.1667, 0.1667, 0.14], ["Si", 0.3333, 0.5, 0.14], ["Si", 0.5, 0.8333, 0.14], ["Si", 0.5, 0.3333, 0.14], ["Si", 0.6667, 0.6667, 0.14], ["Si", 0.8333, 0.0, 0.14], ["Si", 0.6667, 0.1667, 0.14], ["Si", 0.8333, 0.5, 0.14], ["Si", 0.0, 0.8333, 0.14], ["Si", 0.0, 0.3333, 0.14], ["C", 1.0, 0.5, 0.1515], ["C", 0.1667, 0.8333, 0.1515], ["C", 0.0, 0.0, 0.1515], ["C", 0.1667, 0.3333, 0.1515], ["C", 0.3333, 0.6667, 0.1515], ["C", 0.3333, 0.1667, 0.1515], ["C", 0.5, 0.5, 0.1515], ["C", 0.6667, 0.8333, 0.1515], ["C", 0.5, 1.0, 0.1515], ["C", 0.6667, 0.3333, 0.1515], ["C", 0.8333, 0.6667, 0.1515], ["C", 0.8333, 0.1667, 0.1515], ["Si", 1.0, 0.5, 0.1866], ["Si", 0.1667, 0.8333, 0.1866], ["Si", 0.0, 0.0, 0.1866], ["Si", 0.1667, 0.3333, 0.1866], ["Si", 0.3333, 0.6667, 0.1866], ["Si", 0.3333, 0.1667, 0.1866], ["Si", 0.5, 0.5, 0.1866], ["Si", 0.6667, 0.8333, 0.1866], ["Si", 0.5, 1.0, 0.1866], ["Si", 0.6667, 0.3333, 0.1866], ["Si", 0.8333, 0.6667, 0.1866], ["Si", 0.8333, 0.1667, 0.1866], ["C", 0.1667, 0.6667, 0.1983], ["C", 0.3333, 0.0, 0.1983], ["C", 0.1667, 0.1667, 0.1983], ["C", 0.3333, 0.5, 0.1983], ["C", 0.5, 0.8333, 0.1983], ["C", 0.5, 0.3333, 0.1983], ["C", 0.6667, 0.6667, 0.1983], ["C", 0.8333, 0.0, 0.1983], ["C", 0.6667, 0.1667, 0.1983], ["C", 0.8333, 0.5, 0.1983], ["C", 0.0, 0.8333, 0.1983], ["C", 0.0, 0.3333, 0.1983], ["H", 0.1667, 0.6667, 0.2181], ["H", 0.3333, 0.0, 0.2181], ["H", 0.1667, 0.1667, 0.2181], ["H", 0.3333, 0.5, 0.2181], ["H", 0.5, 0.8333, 0.2181], ["H", 0.5, 0.3333, 0.2181], ["H", 0.6667, 0.6667, 0.2181], ["H", 0.8333, 0.0, 0.2181], ["H", 0.6667, 0.1667, 0.2181], ["H", 0.8333, 0.5, 0.2181], ["H", 0.0, 0.8333, 0.2181], ["H", 0.0, 0.3333, 0.2181], ["O", 0.2875, 0.0281, 0.8224], ["Sc", 0.1437, 0.1209, 0.6066], ["Sc", 0.3457, 0.0013, 0.952], ["Sc", 0.9231, 0.7957, 0.8511], ["Sc", 0.0171, 0.329, 0.5622], ["Ba", 0.9105, 0.8308, 0.6672], ["O", 0.984, 0.986, 0.9686], ["Ba", 0.3307, 0.0129, 0.7518], ["O", 0.1658, 0.8462, 0.9705], ["O", 0.0086, 0.1071, 0.6736], ["O", 0.9446, 0.9528, 0.8312], ["Sc", 0.4554, 0.9099, 0.6056], ["Sc", 0.0156, 0.8448, 0.944], ["O", 0.2334, 0.5236, 0.9268], ["O", 0.5972, 0.9361, 0.6325], ["O", 0.8409, 0.1726, 0.539], ["O", 0.0951, 0.7262, 0.6824], ["O", 0.2064, 0.7492, 0.7425], ["O", 0.2164, 0.2885, 0.6326], ["O", 0.1641, 0.3318, 0.9696], ["Sc", 0.018, 0.2186, 0.6469], ["O", 0.4854, 0.494, 0.9686], ["O", 0.09, 0.9287, 0.772], ["O", 0.1315, 0.5207, 0.5861], ["O", 0.2841, 0.8081, 0.6301], ["O", 0.3403, 0.6776, 0.5396], ["O", 0.6766, 0.8368, 0.5359], ["O", 0.5684, 0.7039, 0.9174], ["O", 0.3826, 0.8767, 0.8667], ["O", 0.3289, 0.179, 0.5381], ["Ba", 0.3603, 0.0275, 0.6613], ["O", 0.8293, 0.6515, 0.5377], ["O", 0.4339, 0.5785, 0.6321], ["Ba", 0.3422, 0.081, 0.8877], ["O", 0.8526, 0.6727, 0.9689], ["O", 0.9994, 0.4958, 0.539], ["Ba", 0.4181, 0.4099, 0.669], ["O", 0.2104, 0.9242, 0.9234], ["O", 0.6693, 0.3205, 0.539], ["O", 0.3374, 0.6823, 0.9701], ["O", 0.8347, 0.1598, 0.9684], ["O", 0.7056, 0.032, 0.9228], ["O", 0.34, 0.7082, 0.6761], ["Sc", 0.9231, 0.8275, 0.5615], ["Sc", 0.3305, 0.3478, 0.5608], ["Sc", 0.51, 0.339, 0.9492], ["O", 0.4964, 0.165, 0.9291], ["O", 0.7551, 0.7195, 0.8739], ["Sc", 0.0931, 0.9644, 0.808], ["O", 0.9898, 0.6432, 0.6309], ["O", 0.1664, 0.8432, 0.5383], ["O", 0.3562, 0.9832, 0.7074], ["O", 0.0723, 0.4414, 0.6355], ["O", 0.9383, 0.0883, 0.6167], ["O", 0.6102, 0.6661, 0.6776], ["Sc", 0.1654, 0.6769, 0.5597], ["O", 0.1492, 0.2882, 0.5835], ["O", 0.4305, 0.5349, 0.5846], ["Sc", 0.4289, 0.6189, 0.9452], ["O", 0.1467, 0.9779, 0.6313], ["Sc", 0.7427, 0.6778, 0.9098], ["Sc", 0.6895, 0.1736, 0.9423], ["O", 0.9879, 0.9865, 0.5376], ["Sc", 0.6615, 0.1176, 0.5617], ["Sc", 0.252, 0.4586, 0.6105], ["Sc", 0.7993, 0.4835, 0.562], ["Ba", 0.0024, 0.6759, 0.7696], ["Sc", 0.31, 0.027, 0.5639], ["O", 0.6519, 0.4755, 0.9262], ["O", 0.3475, 0.2129, 0.5869], ["Sc", 0.5381, 0.7133, 0.56], ["O", 0.0378, 0.756, 0.8195], ["O", 0.8721, 0.354, 0.9294], ["Sc", 0.0632, 0.395, 0.9469], ["O", 0.9372, 0.6669, 0.9214], ["O", 0.9766, 0.6516, 0.5799], ["Sc", 0.155, 0.6487, 0.654], ["O", 0.1014, 0.9534, 0.582], ["O", 0.1096, 0.8515, 0.8679], ["O", 0.52, 0.015, 0.9695], ["O", 0.495, 0.5126, 0.5384], ["Sc", 0.256, 0.7737, 0.706], ["O", 0.4897, 0.0149, 0.5387], ["Sc", 0.1188, 0.8171, 0.6096], ["Sc", 0.6143, 0.6039, 0.608], ["Sc", 0.7987, 0.962, 0.9476], ["Sc", 0.7469, 0.9252, 0.6095], ["Sc", 0.2365, 0.8545, 0.8411], ["O", 0.6719, 0.3387, 0.9693], ["Sc", 0.5291, 0.7474, 0.656], ["O", 0.733, 0.7616, 0.5822], ["O", 0.8785, 0.8816, 0.9233], ["O", 0.5174, 0.1033, 0.5889], ["Sc", 0.9592, 0.4862, 0.6079], ["O", 0.0007, 0.5057, 0.9697], ["O", 0.5121, 0.2792, 0.6414], ["Ba", 0.6302, 0.8881, 0.8831], ["O", 0.6797, 0.4659, 0.594], ["O", 0.3397, 0.1672, 0.9695], ["O", 0.7239, 0.7674, 0.6311], ["O", 0.6019, 0.9145, 0.5808], ["Ba", 0.1586, 0.6832, 0.9013], ["O", 0.8352, 0.3201, 0.5809], ["O", 0.2806, 0.8437, 0.5823], ["Sc", 0.8392, 0.5079, 0.9453], ["O", 0.648, 0.8151, 0.9693], ["O", 0.1708, 0.3431, 0.5371], ["Sc", 0.5287, 0.273, 0.6064]]}, "structure_after_r2scan": {"lattice_angstrom": [[9.228, 5.328, 0.0], [-9.228, 5.328, 0.0], [0.0, 0.0, 53.976]], "sites_fractional": [["Si", 0.9983, 0.4978, 0.5078], ["Si", 0.1644, 0.8358, 0.5077], ["Si", 0.9975, 0.9988, 0.5079], ["Si", 0.1677, 0.3352, 0.5067], ["Si", 0.3356, 0.6686, 0.5085], ["Si", 0.3313, 0.1691, 0.5075], ["Si", 0.5006, 0.5027, 0.5077], ["Si", 0.6698, 0.8357, 0.5063], ["Si", 0.4964, 0.0007, 0.508], ["Si", 0.6645, 0.3284, 0.5084], ["Si", 0.8311, 0.6635, 0.507], ["Si", 0.8345, 0.1654, 0.5079], ["C", 0.1664, 0.6672, 0.4972], ["C", 0.3313, 0.0015, 0.4962], ["C", 0.1649, 0.1667, 0.496], ["C", 0.3342, 0.5023, 0.4959], ["C", 0.4995, 0.835, 0.4964], ["C", 0.5007, 0.3344, 0.4967], ["C", 0.6668, 0.6664, 0.4956], ["C", 0.8348, 0.0022, 0.4955], ["C", 0.6662, 0.1644, 0.4965], ["C", 0.8315, 0.4966, 0.4964], ["C", 0.9977, 0.8318, 0.496], ["C", 0.9994, 0.3333, 0.4961], ["Si", 0.1666, 0.6666, 0.4615], ["Si", 0.3329, 0.0003, 0.4611], ["Si", 0.1661, 0.1663, 0.4611], ["Si", 0.3337, 0.5008, 0.4611], ["Si", 0.4996, 0.8336, 0.4612], ["Si", 0.5003, 0.3336, 0.4614], ["Si", 0.6666, 0.6662, 0.4609], ["Si", 0.8338, 0.0008, 0.4609], ["Si", 0.6666, 0.166, 0.4613], ["Si", 0.8328, 0.499, 0.4612], ["Si", 0.9995, 0.8331, 0.4611], ["Si", 0.9996, 0.3331, 0.461], ["C", 0.1667, 0.5, 0.4495], ["C", 0.3333, 0.8333, 0.4495], ["C", 0.1667, 1.0, 0.4495], ["C", 0.3333, 0.3333, 0.4495], ["C", 0.5, 0.6667, 0.4495], ["C", 0.5, 0.1667, 0.4495], ["C", 0.6667, 0.5, 0.4495], ["C", 0.8333, 0.8333, 0.4495], ["C", 0.6667, 1.0, 0.4495], ["C", 0.8333, 0.3333, 0.4495], ["C", 0.0, 0.6667, 0.4495], ["C", 0.0, 0.1667, 0.4495], ["Si", 0.1667, 0.5, 0.4144], ["Si", 0.3333, 0.8333, 0.4144], ["Si", 0.1667, 1.0, 0.4144], ["Si", 0.3333, 0.3333, 0.4144], ["Si", 0.5, 0.6667, 0.4144], ["Si", 0.5, 0.1667, 0.4144], ["Si", 0.6667, 0.5, 0.4144], ["Si", 0.8333, 0.8333, 0.4144], ["Si", 0.6667, 1.0, 0.4144], ["Si", 0.8333, 0.3333, 0.4144], ["Si", 0.0, 0.6667, 0.4144], ["Si", 0.0, 0.1667, 0.4144], ["C", 0.1667, 0.6667, 0.4027], ["C", 0.3333, 0.0, 0.4027], ["C", 0.1667, 0.1667, 0.4027], ["C", 0.3333, 0.5, 0.4027], ["C", 0.5, 0.8333, 0.4027], ["C", 0.5, 0.3333, 0.4027], ["C", 0.6667, 0.6667, 0.4027], ["C", 0.8333, 0.0, 0.4027], ["C", 0.6667, 0.1667, 0.4027], ["C", 0.8333, 0.5, 0.4027], ["C", 0.0, 0.8333, 0.4027], ["C", 0.0, 0.3333, 0.4027], ["Si", 0.1667, 0.6667, 0.3678], ["Si", 0.3333, 0.0, 0.3678], ["Si", 0.1667, 0.1667, 0.3678], ["Si", 0.3333, 0.5, 0.3678], ["Si", 0.5, 0.8333, 0.3678], ["Si", 0.5, 0.3333, 0.3678], ["Si", 0.6667, 0.6667, 0.3678], ["Si", 0.8333, 0.0, 0.3678], ["Si", 0.6667, 0.1667, 0.3678], ["Si", 0.8333, 0.5, 0.3678], ["Si", 0.0, 0.8333, 0.3678], ["Si", 0.0, 0.3333, 0.3678], ["C", 1.0, 0.5, 0.3562], ["C", 0.1667, 0.8333, 0.3562], ["C", 0.0, 0.0, 0.3562], ["C", 0.1667, 0.3333, 0.3562], ["C", 0.3333, 0.6667, 0.3562], ["C", 0.3333, 0.1667, 0.3562], ["C", 0.5, 0.5, 0.3562], ["C", 0.6667, 0.8333, 0.3562], ["C", 0.5, 1.0, 0.3562], ["C", 0.6667, 0.3333, 0.3562], ["C", 0.8333, 0.6667, 0.3562], ["C", 0.8333, 0.1667, 0.3562], ["Si", 1.0, 0.5, 0.3211], ["Si", 0.1667, 0.8333, 0.3211], ["Si", 0.0, 0.0, 0.3211], ["Si", 0.1667, 0.3333, 0.3211], ["Si", 0.3333, 0.6667, 0.3211], ["Si", 0.3333, 0.1667, 0.3211], ["Si", 0.5, 0.5, 0.3211], ["Si", 0.6667, 0.8333, 0.3211], ["Si", 0.5, 1.0, 0.3211], ["Si", 0.6667, 0.3333, 0.3211], ["Si", 0.8333, 0.6667, 0.3211], ["Si", 0.8333, 0.1667, 0.3211], ["C", 0.1667, 0.6667, 0.3094], ["C", 0.3333, 0.0, 0.3094], ["C", 0.1667, 0.1667, 0.3094], ["C", 0.3333, 0.5, 0.3094], ["C", 0.5, 0.8333, 0.3094], ["C", 0.5, 0.3333, 0.3094], ["C", 0.6667, 0.6667, 0.3094], ["C", 0.8333, 0.0, 0.3094], ["C", 0.6667, 0.1667, 0.3094], ["C", 0.8333, 0.5, 0.3094], ["C", 0.0, 0.8333, 0.3094], ["C", 0.0, 0.3333, 0.3094], ["H", 0.1667, 0.6667, 0.2896], ["H", 0.3333, 0.0, 0.2896], ["H", 0.1667, 0.1667, 0.2896], ["H", 0.3333, 0.5, 0.2896], ["H", 0.5, 0.8333, 0.2896], ["H", 0.5, 0.3333, 0.2896], ["H", 0.6667, 0.6667, 0.2896], ["H", 0.8333, 0.0, 0.2896], ["H", 0.6667, 0.1667, 0.2896], ["H", 0.8333, 0.5, 0.2896], ["H", 0.0, 0.8333, 0.2896], ["H", 0.0, 0.3333, 0.2896], ["Si", 0.0017, 0.5009, 0.0004], ["Si", 0.1649, 0.8326, 0.0008], ["Si", 0.9979, 0.9974, 0.9994], ["Si", 0.1675, 0.332, 0.9999], ["Si", 0.3332, 0.6694, 0.9998], ["Si", 0.3321, 0.1652, 0.0005], ["Si", 0.497, 0.4992, 0.9998], ["Si", 0.6618, 0.8277, 0.9998], ["Si", 0.5052, 0.0006, 0.0002], ["Si", 0.6684, 0.3335, 0.0008], ["Si", 0.836, 0.6676, 0.9995], ["Si", 0.8356, 0.1656, 0.9996], ["C", 0.1664, 0.667, 0.0118], ["C", 0.3355, 0.9997, 0.0115], ["C", 0.1655, 0.1643, 0.0113], ["C", 0.3329, 0.5008, 0.0115], ["C", 0.5002, 0.8334, 0.012], ["C", 0.5, 0.3331, 0.0113], ["C", 0.6664, 0.6638, 0.011], ["C", 0.8313, 0.9974, 0.0111], ["C", 0.67, 0.1679, 0.0115], ["C", 0.8341, 0.5002, 0.0116], ["C", 0.9994, 0.8335, 0.012], ["C", 0.0004, 0.3327, 0.0115], ["Si", 0.1666, 0.6666, 0.0466], ["Si", 0.3337, 0.9997, 0.0465], ["Si", 0.1661, 0.1658, 0.0464], ["Si", 0.3333, 0.5004, 0.0464], ["Si", 0.5, 0.8333, 0.0466], ["Si", 0.4999, 0.3335, 0.0466], ["Si", 0.6666, 0.666, 0.0463], ["Si", 0.8329, 0.9995, 0.0463], ["Si", 0.6676, 0.1668, 0.0466], ["Si", 0.8335, 0.5001, 0.0466], ["Si", 0.9996, 0.8334, 0.0466], ["Si", 0.9999, 0.333, 0.0464], ["C", 0.1667, 0.5, 0.0582], ["C", 0.3333, 0.8333, 0.0582], ["C", 0.1667, 1.0, 0.0582], ["C", 0.3333, 0.3333, 0.0582], ["C", 0.5, 0.6667, 0.0582], ["C", 0.5, 0.1667, 0.0582], ["C", 0.6667, 0.5, 0.0582], ["C", 0.8333, 0.8333, 0.0582], ["C", 0.6667, 1.0, 0.0582], ["C", 0.8333, 0.3333, 0.0582], ["C", 0.0, 0.6667, 0.0582], ["C", 0.0, 0.1667, 0.0582], ["Si", 0.1667, 0.5, 0.0933], ["Si", 0.3333, 0.8333, 0.0933], ["Si", 0.1667, 1.0, 0.0933], ["Si", 0.3333, 0.3333, 0.0933], ["Si", 0.5, 0.6667, 0.0933], ["Si", 0.5, 0.1667, 0.0933], ["Si", 0.6667, 0.5, 0.0933], ["Si", 0.8333, 0.8333, 0.0933], ["Si", 0.6667, 1.0, 0.0933], ["Si", 0.8333, 0.3333, 0.0933], ["Si", 0.0, 0.6667, 0.0933], ["Si", 0.0, 0.1667, 0.0933], ["C", 0.1667, 0.6667, 0.105], ["C", 0.3333, 0.0, 0.105], ["C", 0.1667, 0.1667, 0.105], ["C", 0.3333, 0.5, 0.105], ["C", 0.5, 0.8333, 0.105], ["C", 0.5, 0.3333, 0.105], ["C", 0.6667, 0.6667, 0.105], ["C", 0.8333, 0.0, 0.105], ["C", 0.6667, 0.1667, 0.105], ["C", 0.8333, 0.5, 0.105], ["C", 0.0, 0.8333, 0.105], ["C", 0.0, 0.3333, 0.105], ["Si", 0.1667, 0.6667, 0.14], ["Si", 0.3333, 0.0, 0.14], ["Si", 0.1667, 0.1667, 0.14], ["Si", 0.3333, 0.5, 0.14], ["Si", 0.5, 0.8333, 0.14], ["Si", 0.5, 0.3333, 0.14], ["Si", 0.6667, 0.6667, 0.14], ["Si", 0.8333, 0.0, 0.14], ["Si", 0.6667, 0.1667, 0.14], ["Si", 0.8333, 0.5, 0.14], ["Si", 0.0, 0.8333, 0.14], ["Si", 0.0, 0.3333, 0.14], ["C", 1.0, 0.5, 0.1515], ["C", 0.1667, 0.8333, 0.1515], ["C", 0.0, 0.0, 0.1515], ["C", 0.1667, 0.3333, 0.1515], ["C", 0.3333, 0.6667, 0.1515], ["C", 0.3333, 0.1667, 0.1515], ["C", 0.5, 0.5, 0.1515], ["C", 0.6667, 0.8333, 0.1515], ["C", 0.5, 1.0, 0.1515], ["C", 0.6667, 0.3333, 0.1515], ["C", 0.8333, 0.6667, 0.1515], ["C", 0.8333, 0.1667, 0.1515], ["Si", 1.0, 0.5, 0.1866], ["Si", 0.1667, 0.8333, 0.1866], ["Si", 0.0, 0.0, 0.1866], ["Si", 0.1667, 0.3333, 0.1866], ["Si", 0.3333, 0.6667, 0.1866], ["Si", 0.3333, 0.1667, 0.1866], ["Si", 0.5, 0.5, 0.1866], ["Si", 0.6667, 0.8333, 0.1866], ["Si", 0.5, 1.0, 0.1866], ["Si", 0.6667, 0.3333, 0.1866], ["Si", 0.8333, 0.6667, 0.1866], ["Si", 0.8333, 0.1667, 0.1866], ["C", 0.1667, 0.6667, 0.1983], ["C", 0.3333, 0.0, 0.1983], ["C", 0.1667, 0.1667, 0.1983], ["C", 0.3333, 0.5, 0.1983], ["C", 0.5, 0.8333, 0.1983], ["C", 0.5, 0.3333, 0.1983], ["C", 0.6667, 0.6667, 0.1983], ["C", 0.8333, 0.0, 0.1983], ["C", 0.6667, 0.1667, 0.1983], ["C", 0.8333, 0.5, 0.1983], ["C", 0.0, 0.8333, 0.1983], ["C", 0.0, 0.3333, 0.1983], ["H", 0.1667, 0.6667, 0.2181], ["H", 0.3333, 0.0, 0.2181], ["H", 0.1667, 0.1667, 0.2181], ["H", 0.3333, 0.5, 0.2181], ["H", 0.5, 0.8333, 0.2181], ["H", 0.5, 0.3333, 0.2181], ["H", 0.6667, 0.6667, 0.2181], ["H", 0.8333, 0.0, 0.2181], ["H", 0.6667, 0.1667, 0.2181], ["H", 0.8333, 0.5, 0.2181], ["H", 0.0, 0.8333, 0.2181], ["H", 0.0, 0.3333, 0.2181], ["O", 0.3087, 0.0304, 0.8322], ["Sc", 0.1478, 0.1175, 0.6068], ["Sc", 0.3431, 0.999, 0.9524], ["Sc", 0.9322, 0.7866, 0.8516], ["Sc", 0.0172, 0.3258, 0.5618], ["Ba", 0.9186, 0.8299, 0.6659], ["O", 0.9846, 0.985, 0.9689], ["Ba", 0.3649, 0.0181, 0.7495], ["O", 0.1647, 0.8428, 0.9706], ["O", 0.9926, 0.1008, 0.673], ["O", 0.9724, 0.9536, 0.8319], ["Sc", 0.4548, 0.9019, 0.6042], ["Sc", 0.0124, 0.8414, 0.9447], ["O", 0.2268, 0.5039, 0.9274], ["O", 0.5936, 0.9305, 0.6322], ["O", 0.8409, 0.1708, 0.5388], ["O", 0.0949, 0.72, 0.682], ["O", 0.2247, 0.7537, 0.7416], ["O", 0.214, 0.284, 0.6326], ["O", 0.1648, 0.3286, 0.9701], ["Sc", 0.0132, 0.2138, 0.6458], ["O", 0.4854, 0.4898, 0.9689], ["O", 0.15, 0.9479, 0.7756], ["O", 0.1324, 0.5177, 0.5857], ["O", 0.2817, 0.7938, 0.6287], ["O", 0.3412, 0.6751, 0.5395], ["O", 0.6779, 0.8371, 0.536], ["O", 0.5601, 0.6844, 0.917], ["O", 0.384, 0.8548, 0.8709], ["O", 0.3286, 0.1772, 0.538], ["Ba", 0.3866, 0.0173, 0.6591], ["O", 0.8297, 0.6512, 0.5377], ["O", 0.4339, 0.5693, 0.6319], ["Ba", 0.3419, 0.0776, 0.8881], ["O", 0.852, 0.6697, 0.9693], ["O", 0.9974, 0.493, 0.539], ["Ba", 0.4179, 0.3967, 0.6678], ["O", 0.2061, 0.9258, 0.9239], ["O", 0.6685, 0.3174, 0.539], ["O", 0.3363, 0.6787, 0.9699], ["O", 0.8372, 0.1608, 0.9686], ["O", 0.7017, 0.0249, 0.9239], ["O", 0.3413, 0.7065, 0.675], ["Sc", 0.9261, 0.828, 0.5609], ["Sc", 0.3301, 0.3449, 0.5603], ["Sc", 0.5081, 0.335, 0.9494], ["O", 0.494, 0.161, 0.9293], ["O", 0.7632, 0.7117, 0.8733], ["Sc", 0.1339, 0.9741, 0.8119], ["O", 0.9888, 0.6411, 0.6307], ["O", 0.164, 0.8411, 0.5384], ["O", 0.3658, 0.9798, 0.7053], ["O", 0.0679, 0.4351, 0.6349], ["O", 0.9391, 0.0791, 0.6163], ["O", 0.6054, 0.6539, 0.6779], ["Sc", 0.1656, 0.6736, 0.5589], ["O", 0.1489, 0.2843, 0.5835], ["O", 0.4299, 0.5319, 0.5844], ["Sc", 0.4223, 0.6068, 0.9456], ["O", 0.1582, 0.9765, 0.6313], ["Sc", 0.742, 0.6687, 0.91], ["Sc", 0.6856, 0.1684, 0.9429], ["O", 0.9899, 0.988, 0.5377], ["Sc", 0.6612, 0.1144, 0.5609], ["Sc", 0.2507, 0.4542, 0.6101], ["Sc", 0.8008, 0.4823, 0.5612], ["Ba", 0.0341, 0.6903, 0.7722], ["Sc", 0.3099, 0.0241, 0.5633], ["O", 0.6533, 0.4704, 0.9266], ["O", 0.3492, 0.2105, 0.5867], ["Sc", 0.5377, 0.7072, 0.559], ["O", 0.0678, 0.7587, 0.8197], ["O", 0.868, 0.3482, 0.9297], ["Sc", 0.0535, 0.38, 0.9479], ["O", 0.9374, 0.6635, 0.9222], ["O", 0.9784, 0.6482, 0.5798], ["Sc", 0.1514, 0.6408, 0.6534], ["O", 0.1027, 0.9503, 0.5822], ["O", 0.1064, 0.8228, 0.8697], ["O", 0.5178, 0.0131, 0.9697], ["O", 0.4955, 0.5104, 0.5382], ["Sc", 0.2587, 0.7688, 0.7046], ["O", 0.4885, 0.0119, 0.5386], ["Sc", 0.121, 0.8128, 0.6091], ["Sc", 0.6145, 0.5996, 0.6072], ["Sc", 0.7996, 0.9604, 0.9487], ["Sc", 0.7456, 0.9193, 0.6092], ["Sc", 0.2474, 0.8384, 0.8449], ["O", 0.6696, 0.3353, 0.9696], ["Sc", 0.5322, 0.7387, 0.6554], ["O", 0.7343, 0.7581, 0.5822], ["O", 0.8694, 0.8726, 0.924], ["O", 0.5174, 0.097, 0.5885], ["Sc", 0.9588, 0.4839, 0.6069], ["O", 0.0002, 0.5009, 0.9699], ["O", 0.5168, 0.2738, 0.6404], ["Ba", 0.6309, 0.8778, 0.8851], ["O", 0.6815, 0.464, 0.5934], ["O", 0.3393, 0.165, 0.9698], ["O", 0.7206, 0.7623, 0.6313], ["O", 0.6013, 0.9082, 0.5803], ["Ba", 0.1618, 0.6768, 0.9045], ["O", 0.8352, 0.3175, 0.5809], ["O", 0.2806, 0.8402, 0.5816], ["Sc", 0.8385, 0.5038, 0.9461], ["O", 0.6483, 0.8136, 0.9696], ["O", 0.1716, 0.3427, 0.5371], ["Sc", 0.5325, 0.2691, 0.6053]]}, "definitions": "The barrier for holes is the channel's valence edge less the insulator's, and that for electrons is the insulator's conduction edge less the channel's. By our own rule, the glass's valence edge passes over one filled level for every 20 anions, which in oxides usually puts it 0.2 to 0.7 eV under the highest, and with nitrogen can put it further. Its conduction edge passes over up to as many empty levels that are spread over fewer than ten atoms.", "run_times": ["r²SCAN and HSE06 on the channel's crystal (8 atoms): 8 s on 16 vCPUs (Intel Xeon).", "melt, quench and vibrations of the glass with PET-MAD, 6 runs (108 atoms): 1,109 to 1,247 s each on 4 vCPUs (Intel Xeon).", "r²SCAN relaxation of the glass in the DFT code, 6 runs (108 atoms): 198 to 375 s each on 16 vCPUs (AMD EPYC, Intel Xeon).", "levels of the glass in the DFT code, once with HSE06 and twice with dielectric-dependent PBE0, 6 runs (108 atoms): 497 to 1,147 s each on 16 vCPUs (Intel Xeon).", "melt and quench of the insulator on the channel with PET-MAD, 10 runs (276 atoms): 620 to 1,332 s each on 16 vCPUs (AMD EPYC, Intel Xeon).", "r²SCAN relaxation of the stack in the DFT code, 10 runs (372 atoms): 246 to 1,023 s each on 16 vCPUs (AMD EPYC, Intel Xeon)."]}